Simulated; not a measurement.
{"formula": "RbTbSe2", "space_group": "R-3m", "property": "relaxed structure and ground state", "method": {"name": "r²SCAN", "program": "VASP 6.6.1", "in_general": "The crystal is relaxed with density functional theory in VASP, a plane-wave PAW code, using r²SCAN, a meta-GGA functional, with spin. DFT starts from a learned potential's guess (PET-MAD or PET-OMat) where that lies near the starting structure, and from the starting structure too where the guess goes far. A few collinear magnetic orders are tried wherever a moment survives, and the relaxation keeps the starting symmetry unless such an order lowers it. All this is at 0 K, for perfectly ordered crystals, without zero-point energy, spin–orbit coupling, a Hubbard U or long-range dispersion forces. VASP gives the energies, forces and stresses, and our own optimiser moves the atoms and the cell, with the stress corrected for the finite cutoff.", "caveats": ["Holding 4f in the core leaves false steps in formation energy. Beyond La's own error against measurement, our sesquioxides in plain r²SCAN are bound too weakly by 0.4 eV for each Pr, 0.2 for Nd and 0.1 for Sm, Gd or Lu, and too strongly by 0.1 for Tb to Er and 0.25 for Tm.", "The steps are smaller in halides and alloys. The energy above competing phases mostly cancels these steps. A frozen 4f shell overstates the lanthanides' contraction. In our r²SCAN tests against measured cells, insulators' volumes were typically 2% too large with Pr or Nd and 1 to 2% too small with Dy to Tm, against 0.5% too large with Y, La or Lu.", "Our PAW files hold the 4f electrons of Tb in the core, as those of a trivalent ion, so its 4f moments and levels are left out unless a method treats that shell by name."]}, "notes": ["Tb is calculated as trivalent, with its 4f electrons held in the core, so their moment and levels are left out.", "Holding 4f in the core leaves false steps in formation energy. Beyond La's own error against measurement, our sesquioxides in plain r²SCAN are bound too weakly by 0.4 eV for each Pr, 0.2 for Nd and 0.1 for Sm, Gd or Lu, and too strongly by 0.1 for Tb to Er and 0.25 for Tm. The steps are smaller in halides and alloys. The energy above competing phases mostly cancels these steps. A frozen 4f shell overstates the lanthanides' contraction. In our r²SCAN tests against measured cells, insulators' volumes were typically 2% too large with Pr or Nd and 1 to 2% too small with Dy to Tm, against 0.5% too large with Y, La or Lu."], "structure": {"cell": {"a": 4.235, "c": 23.865}, "sites": [["Rb", "3a", 0, 0, 0], ["Tb", "3b", 0, 0, 0.5], ["Se", "6c", 0, 0, 0.2321]], "relaxed_in": "r²SCAN", "starting_structure": "a measured one from the Crystallography Open Database", "before_relaxation": {"space_group": "R-3m", "cell": {"a": 4.22, "c": 23.631}, "sites": [["Rb", "3a", 0, 0, 0], ["Tb", "3b", 0, 0, 0.5], ["Se", "6c", 0, 0, 0.2327]]}}, "values": {"volume_Å3_per_atom": 30.89, "density_g_per_cm3": 5.41, "band_gap_eV": 2.32, "least_direct_gap_eV": 3.06, "magnetic_order_without_4f_moments": "none"}, "measured": ["Measured at 153 K: a = 4.220 Å and c = 23.631 Å (Deng et al., Inorganic Chemistry, 2002; COD 4318775). The relaxed volume is 1.7% larger. In the measured cell, the relaxed fractional coordinates put every atom within 0.02 Å of its measured place."], "notes_on_the_results": {"notes": ["Relaxed RbTbSe₂: space group R-3m, 4 atoms in the primitive cell, 30.89 Å³ per atom, 5.41 g/cm³", "Neighbours: Rb has 6 Se at 3.44 Å [RbSe₆ octahedron, angles 76 to 104°]. Tb has 6 Se at 2.90 Å [TbSe₆ octahedron, angles 86 to 94°]. Se has 3 Tb at 2.90 Å and 3 Rb at 3.44 Å.", "Formation energy: −2.036 eV per atom, from bcc Rb (space group Im-3m), hcp Tb (space group P6_3/mmc) and trigonal Se (space group P3_121).", "Magnetism: no moments survive from a start with parallel spins. Tb's 4f moment is left out, since its 4f electrons are held in the core.", "Band gap (r²SCAN): 2.32 eV, indirect, from Γ to the zone-boundary point k = (0, 0.5, 1). The least direct gap is 3.06 eV, at the zone-boundary point k = (0, 0.5, 1). Here k is in the reciprocal axes of the conventional cell."]}, "run_times": {"this_calculation": ["VASP, r²SCAN single point, 2 runs (4 atoms): 50 s (196 k-points) and 3.0 min (49 k-points, spin-polarised, light settings) on 4 vCPUs (AMD EPYC).", "The learned potential PET-OMat, finite-difference Hessian to precondition DFT's relaxation (4 atoms): 11 s on 4 vCPUs (Intel Xeon).", "VASP, r²SCAN relaxation (4 atoms, 49 k-points, 3 steps): 73 s on 4 vCPUs (AMD EPYC).", "VASP, r²SCAN single point with band energies (4 atoms, 81 k-points, bands at 59 k-points): 68 s on 4 vCPUs (AMD EPYC).", "Together these used 25 vCPU-minutes."]}}